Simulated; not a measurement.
{"formula": "BaWO4", "space_group": "I4_1/a", "property": "the elastic constants, and the bulk, shear and Young's moduli", "method": {"name": "small strains, starting from the crystal as relaxed in BLYP", "program": "our DFT code", "run_in": "BLYP", "as_run": ["Our DFT code strained the relaxed crystal, in BLYP."], "in_general": "The cell is strained slightly along each independent direction, its atoms are relaxed, and the elastic constants are read from the stresses, in the ground state's own method and magnetic order. The moduli are Hill's means for a dense polycrystal at 0 K. They say how a perfect crystal gives at first, and nothing of when it yields or breaks. Our DFT code, VASP or ABINIT gives the forces and stresses, and our own scripts fit the constants to them. Outside our DFT code they also relax the atoms, and they correct VASP's stress for its cutoff."}, "notes": ["Our DFT code strained the relaxed crystal, in BLYP."], "structure": {"origin_choice": 2, "cell": {"a": 5.759, "c": 13.063}, "sites": [["Ba", "4a", 0, 0.25, 0.125], ["W", "4b", 0, 0.25, 0.625], ["O", "16f", 0.119, 0.0179, 0.7019]], "relaxed_in": "BLYP", "starting_structure": "a calculated one from the Materials Project"}, "values": {"bulk_modulus_in_GPa": 52, "shear_modulus_in_GPa": 23, "Young's_modulus_in_GPa": 60}, "notes_on_the_results": {"notes": ["Elastic constants in GPa (atoms relaxed under strains of about 1%, x along a and y in the plane of a and b): C₁₁ = 83.2, C₁₂ = 41.8, C₁₃ = 35.9, C₃₃ = 73.1, C₄₄ = 24.0, C₆₆ = 26.9, C₁₆ = −7.5.", "A polycrystal, by Hill's mean: bulk modulus 51.6 GPa, shear modulus 22.7 GPa, Young's modulus 59.5 GPa, Poisson's ratio 0.31."]}, "run_times": {"this_calculation": ["Our DFT code, BLYP relaxation in a fixed cell for the elastic constants, 3 runs (12 atoms, 75 k-points): from 8 s (1 step) to 19 s (6 steps) on 4 vCPUs, summing to 45 s.", "Our DFT code, BLYP relaxation in a fixed cell for the elastic constants, 2 runs (12 atoms, 75 k-points): 9 s (6 steps) and 11 s (7 steps) on 16 vCPUs (AMD EPYC).", "Together these used 8.3 vCPU-minutes."]}}